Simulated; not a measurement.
{"formula": "Pu2RuPt3Si4", "space_group": "P-4m2", "property": "plasma frequency and Fermi velocity", "method": {"name": "r²SCAN", "program": "The DFT code and BoltzTraP2 26.3.1", "known_error": "In our tests on 28 metals, its plasma frequencies missed the measured ones by 13% in the median and were mostly too high, most of all in the magnets Fe and FeSn, at 1.7 and 2.6 times the measured."}, "notes": ["BoltzTraP2 interpolated the bands from 3441 irreducible k-points. The sums over the Fermi surface are at 300 K, without spin–orbit coupling, averaged over magnetic domains. The plasma frequency is Drude's, unscreened. All electrons are taken to have one mean free path λ, which isn't calculated. Correlations that make electrons heavier are left out.", "In reality an actinide's 5f bands are much changed by spin–orbit coupling and by correlation, which are left out, so these figures are only a rough guide wherever those bands reach the Fermi level.", "These are the figures of the magnetic order that is given, and can change much with that order.", "The remaining notes are on the crystal's structure and ground state.", "A partly filled 5f shell has several states in r²SCAN, and a calculation can end in one that is up to 0.1 eV per atom above the lowest, with another gap and another ranking of the magnetic orders. In our tests, r²SCAN's volumes for metals with moments on plutonium ran from 6% too small to 10% too large.", "The ground state's moments on plutonium are the spins alone, without the orbital moments that spin–orbit coupling brings. The real moments on plutonium, and their order, may be quite different, and in many such metals they vanish.", "DFT can miss strong correlation in the 5f bands of plutonium, so the real states at the Fermi level may be quite different.", "r²SCAN can give a metal moments that are too large, or that the real one lacks, and can choose the wrong order."], "caution": "The crystal's structure or ground state is in some doubt; see the notes after the results.", "values": {"plasma_frequency_eV": 2.15, "rms_fermi_velocity_1e5_m_per_s": 2.44, "resistivity_times_mean_free_path_1e-16_ohm_m2": 29.3, "lowest_plasma_frequency_eV": 1.27, "highest_plasma_frequency_eV": 2.48, "resistivity_times_mean_free_path_along_best_axis_1e-16_ohm_m2": 22.9, "resistivity_times_mean_free_path_along_worst_axis_1e-16_ohm_m2": 66.6}, "structure": {"cell": {"a": 4.173, "c": 9.869}, "sites": [["Pu", "2g", 0, 0.5, 0.2543], ["Ru", "1a", 0, 0, 0], ["Pt", "1b", 0.5, 0.5, 0], ["Pt", "2g", 0, 0.5, 0.6247], ["Si", "1c", 0.5, 0.5, 0.5], ["Si", "1d", 0, 0, 0.5], ["Si", "2g", 0, 0.5, 0.8704]], "relaxed_in": "r²SCAN", "starting_structure": "a calculated one from the Alexandria database"}, "ground_state": {"method": "r²SCAN", "program": "dft", "energy_above_hull_meV_per_atom": 0, "magnetic_order": "antiferromagnetic"}, "notes_on_the_results": {"notes": ["The plasma frequency is 2.48 eV in the ab plane and 1.27 along c, with a root mean square of 2.15. On their own k-mesh, these sums have 0.51 states per eV and atom at the Fermi level.", "The resistivity times λ is 22.9 × 10⁻¹⁶ Ω m² in the ab plane and 66.6 along c, with a harmonic mean of 29.3.", "The remaining notes are on the crystal's structure and ground state.", "In its magnetic order, a distortion shifts atoms by up to 0.01 Å, which is averaged out in the structure that is given."]}, "run_times": {"this_property": ["r²SCAN single point with band energies, 21 runs (20 atoms, 252 k-points, spin-polarised): from 5.0 min (bands at 65 k-points) to 19 min (bands at 169 k-points) on 16 vCPUs (Intel Xeon), summing to 3.4 h.", "BoltzTraP2, band interpolation and Boltzmann transport, 4 runs (20 atoms, 28 bands): from 4 s (169 irreducible k-points) to 19 s (1,241 irreducible k-points) on 4 vCPUs, summing to 36 s.", "BoltzTraP2, band interpolation and Boltzmann transport (20 atoms, 28 bands, 3,441 irreducible k-points): 37 s on 32 vCPUs (AMD EPYC).", "Together these used 55 vCPU-hours."]}}